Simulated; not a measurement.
{"formula": "NiCoFeO4", "space_group": "Imma", "property": "lattice thermal conductivity", "of": {"temperature_K": 300}, "method": {"name": "the phonons' Boltzmann equation with three-phonon, four-phonon and isotope scattering but none by spins, and wave-like tunnelling between branches, on forces from r²SCAN+U", "program": "The DFT code, phono3py 4.13 and FourPhonon 1.3, with our own scripts for the force constants", "known_error": "In our test of r²SCAN near 300 K on 44 crystals that are bonded in three dimensions, it lay typically 13% above single crystals' measured values and 50% above polycrystals', and one in ten was off by a factor of 2. None of those was a metal or a magnet, or held hydrogen."}, "notes": ["The conductivity is a mean over directions, for the perfect lattice as it is at 0 K, whether or not that survives to this temperature.", "The force constants were fitted to the forces in 100 randomly displaced supercells, with Born charges found by perturbation theory with PBEsol+U, on the crystal as relaxed in that, with a U of 3.32 eV on Co, 3.5 eV on Fe and 6.2 eV on Ni.", "The strongest bonds set the cubic forces' share, which says little of a loosely held atom.", "The carriers' medians are weighted by the heat that each mode carries, and that of the free path needn't be the product of the other two. These medians follow whichever modes still carry the heat, so more scattering can raise them.", "Branches are counted from the lowest at each wavevector.", "The phonons' mesh has 490 wavevectors, and a listed mode's share of the heat is that of all its equivalent wavevectors together. The modes nearest Γ also stand for the longer waves that the mesh misses, so their shares, and those of the lowest frequencies, depend on the mesh.", "Tunnelling between branches is in the conductivity, and is left out of the shares of the heat and of the medians.", "The grains' walls are taken to scatter every phonon. The values by axis within one grain include tunnelling.", "The crystal is taken as perfectly ordered, and any mixing of its elements on one kind of site, as in a solid solution, would usually lower the conductivity, and greatly if their masses differ widely.", "An element's sites are numbered in the order in which the structure lists them.", "The heat capacity and the diffusivity too are the vibrations' alone.", "Wavevectors q are in the reciprocal axes of the conventional cell.", "The remaining notes are on the crystal's structure and ground state.", "In our tests on oxides, the gap in r²SCAN with a U missed measured ones by 0.5 eV on average, and was about as often too wide as too narrow.", "r²SCAN+U can choose the wrong magnetic order, or give one to a crystal that really has none."], "caution": "Some of these results are doubtful; see the notes after them.", "structure": {"cell": {"a": 5.782, "b": 5.772, "c": 8.254}, "sites": [["Ni", "4a", 0, 0, 0], ["Co", "4c", 0.25, 0.25, 0.25], ["Fe", "4e", 0, 0.25, 0.6164], ["O", "8h", 0, 0.0245, 0.248], ["O", "8i", 0.2411, 0.25, 0.018]], "relaxed_in": "r²SCAN+U (U = 2.4 eV on Ni, 2.3 eV on Co and 2.5 eV on Fe)", "starting_structure": "a guess, made by putting other elements into another crystal's structure, and relaxing or resizing it with learned potentials"}, "values": {"conductivity_W_per_m_K": 39, "conductivity_by_axis_W_per_m_K": {"a": 42, "b": 38, "c": 38}, "isotopically_pure_conductivity_W_per_m_K": 40, "conductivity_in_100_nm_grains_W_per_m_K": 16, "conductivity_by_axis_within_one_100_nm_grain_W_per_m_K": {"a": 18, "b": 16, "c": 15}, "frequency_below_which_heat_is_carried_in_100_nm_grains_cm-1": {"50%": 128, "90%": 311}, "percent_of_heat_by_the_lowest_three_branches_in_100_nm_grains": 65, "lattice_thermal_diffusivity_mm2_per_s": 13, "isochoric_heat_capacity_MJ_per_m3_K": 3.1, "heat_carriers": {"median_free_path_nm": 160, "median_speed_km_per_s": 3.9, "median_lifetime_ps": 37, "percent_of_heat_capacity_that_carries_half_the_heat": 0.81}, "frequency_below_which_heat_is_carried_cm-1": {"50%": 86, "90%": 214}, "percent_of_heat_by_frequency_cm-1": {"0 to 50": 22, "50 to 100": 38, "100 to 150": 24, "150 to 200": 5, "200 to 250": 4, "250 to 300": 3, "over 300": 5}, "percent_of_heat_by_branch": {"1": 23, "2": 36, "3": 25, "4": 2, "5": 2, "6": 1, "7 to 42": 11}, "modes_that_carry_the_most_heat": [{"branch": 3, "at": "q = (0, 1/7, 0)", "equivalent_wavevectors": 2, "frequency_cm-1": 60, "speed_km_per_s": 7.2, "lifetime_ps": 120, "percent_of_heat": 3.5}, {"branch": 2, "at": "q = (1/7, 1/7, 1/5)", "equivalent_wavevectors": 8, "frequency_cm-1": 58, "speed_km_per_s": 4.1, "lifetime_ps": 95, "percent_of_heat": 2.8}, {"branch": 2, "at": "q = (0, 0, 1/5)", "equivalent_wavevectors": 2, "frequency_cm-1": 33, "speed_km_per_s": 4.1, "lifetime_ps": 290, "percent_of_heat": 2.8}, {"branch": 3, "at": "q = (1/7, 0, 0)", "equivalent_wavevectors": 2, "frequency_cm-1": 62, "speed_km_per_s": 7.4, "lifetime_ps": 84, "percent_of_heat": 2.7}, {"branch": 3, "at": "q = (1/7, 0, 1/5)", "equivalent_wavevectors": 4, "frequency_cm-1": 87, "speed_km_per_s": 7.3, "lifetime_ps": 50, "percent_of_heat": 2.6}, {"branch": 2, "at": "q = (1/7, 0, 0)", "equivalent_wavevectors": 2, "frequency_cm-1": 34, "speed_km_per_s": 4.1, "lifetime_ps": 260, "percent_of_heat": 2.6}, {"branch": 2, "at": "q = (1/7, 1/7, 0)", "equivalent_wavevectors": 4, "frequency_cm-1": 48, "speed_km_per_s": 4.1, "lifetime_ps": 150, "percent_of_heat": 2.5}, {"branch": 3, "at": "q = (0, 0, 1/5)", "equivalent_wavevectors": 2, "frequency_cm-1": 58, "speed_km_per_s": 7.1, "lifetime_ps": 83, "percent_of_heat": 2.4}], "heat_capacity_weighted_anharmonic_linewidth_percent_of_frequency": 0.57, "cubic_forces_at_classical_thermal_displacements_percent_of_harmonic": 16, "four_phonon_percent_of_heat_carrying_phonons_scattering": 2, "tunnelling_percent_of_conductivity": 1}, "ground_state": {"method": "r²SCAN+U", "program": "dft", "energy_above_hull_meV_per_atom": 12, "magnetic_order": "ferrimagnetic"}, "notes_on_the_results": {"notes": ["Those differ slightly, which adds to the error of any difference between the runs, and can by itself fail a check.", "The forces are those of the ferrimagnetic state that was calculated, at 0 K. Its spins or orbitals then have less symmetry than the crystal, so the fit averages the force constants over their domains, and misses the harmonic forces by 1.4%. Heat that the spins carry is left out, and so is their scattering of phonons. That scattering would lower the lattice's part, above all where the spins are disordered. In our test at 300 K, MnF₂, MnO and MnTe, and NiO and Fe₂O₃ with a U, came out at 0.7 to 1.4 times their measured conductivities, but Cr₂O₃ at 3.4 times.", "The conductivity would be 2% higher without four-phonon scattering, and unchanged in the relaxation-time approximation.", "Our own correction for the longest sound waves, which phono3py's mesh samples poorly, gives 16% of the conductivity.", "By the fitted force constants, the lowest optical mode at Γ is 183 cm⁻¹, with 73% of its kinetic energy on Ni, 12% on Co and 11% on O; and the lowest mode of the waves that double the cell, at q = (0, 1/2, 1/2), is 104 cm⁻¹, moving the atoms mostly along a, with 30% of its kinetic energy on Co, 27% on O (14% on O1 and 13% on O2), 23% on Ni and 19% on Fe. A mode can be low because its atoms are heavy, so these shares needn't show which atom is held most loosely.", "A separate calculation of its harmonic spectrum, by frozen waves, found no imaginary mode at its own wavevectors."]}, "run_times": {"this_property": ["Drawing of randomly displaced supercells: 2 s on 4 vCPUs (AMD EPYC).", "r²SCAN+U single point, 101 runs (spin-polarised): from 42 s (42 atoms, 12 k-points) to 5.2 min (70 atoms, 12 k-points) on 16 vCPUs (AMD EPYC), summing to 3.2 h.", "r²SCAN+U single point, 3 runs (56 atoms, spin-polarised): from 4.3 min (9 k-points) to 22 min (2×2×2 k-mesh) on 16 vCPUs (AMD EPYC), summing to 47 min.", "PBEsol+U single point (14 atoms, 4×4×4 k-mesh, spin-polarised): 13 s on 4 vCPUs (AMD EPYC).", "PBEsol+U relaxation, 2 runs (14 atoms, spin-polarised): 11 s (4×4×4 k-mesh, 6 steps) and 17 s (300 k-points, 2 steps) on 16 vCPUs (AMD EPYC).", "PBEsol+U single point with band energies, 3 runs (14 atoms, 300 k-points, spin-polarised): from 12 s (bands at 15 k-points) to 18 s (bands at 135 k-points) on 16 vCPUs (AMD EPYC), summing to 43 s.", "PBEsol+U DFPT permittivity and Born charges with their ground state (14 atoms, 180 k-points, 720-point k-mesh for the field's response in a reduced basis, spin-polarised): 7.9 min on 16 vCPUs (AMD EPYC).", "phono3py and FourPhonon, phonon Boltzmann transport with three-phonon scattering and randomly sampled four-phonon processes, after a fit of force constants to given forces (14 atoms, 490 three-phonon q-points): 3.5 min on 16 vCPUs (AMD EPYC).", "Together these used 67 vCPU-hours."]}}